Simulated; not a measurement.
{"formula": "CmSi3N5", "space_group": "P2_12_12_1", "property": "refractive index and optical absorption", "method": {"name": "r²SCAN by independent particles, moved to HSE06's gap, without excitons, local fields, phonons or spin–orbit coupling", "program": "dft", "known_error": "We have no test on magnets, and in our tests on 54 other crystals with direct gaps over 1.2 eV, it missed the refractive index measured below the gap by 3% on average."}, "notes": ["In a magnet one shift for all transitions is crude, and those within an ion's own shell, which colour many such crystals, are missing. If p, d or f levels of Cm form a band edge, spin–orbit coupling mixes them, which can brighten a weak or forbidden transition, though not one that parity forbids. r²SCAN misplaces the f levels of Cm, so the transitions from or to them are unreliable.", "Spin–orbit coupling, which is left out, narrows the band gap by an estimated 0.12 eV, and may move the onsets by as much.", "The onsets share the error of HSE06's gap. We have no test on such magnets, and in our tests on four magnetic dioxides of actinides HSE06 missed the measured gap by 0.3 eV on average.", "The remaining notes are on the crystal's structure and ground state.", "Nearly all the compounds of Cm from which the hull is built are copies of like elements' compounds, so a missing competing phase is likelier than usual.", "The gap in r²SCAN is typically 20 to 30% too narrow, by our tests.", "With spin–orbit coupling a gap in r²SCAN is usually too narrow, so it needn't be nearer the real one than the gap without.", "r²SCAN can choose the wrong magnetic order, or give one to a crystal that really has none."], "caution": "The crystal's structure or ground state is in some doubt; see the notes after the results.", "structure": {"cell": {"a": 4.759, "b": 7.798, "c": 11.202}, "sites": [["Cm", "4a", -0.0003, 0.058, 0.3268], ["Si", "4a", 0.0204, 0.6624, 0.8377], ["Si", "4a", 0.0125, 0.7929, 0.5829], ["Si", "4a", 0.0289, 0.966, 0.0406], ["N", "4a", 0.0552, 0.8432, 0.9186], ["N", "4a", 0.1742, 0.8874, 0.1688], ["N", "4a", 0.174, 0.7069, 0.7033], ["N", "4a", 0.191, 0.4807, 0.9047], ["N", "4a", 0.2123, 0.148, 0.987]], "relaxed_in": "r²SCAN", "starting_structure": "a guess, made by putting other elements into another crystal's structure, with its cell estimated from like compounds, by learned potentials and a fit to DFT's volumes"}, "values": {"refractive_index_at_long_wavelengths": 2.14, "electronic_permittivity": 4.57, "refractive_index_at_589_nm": 2.18, "refractive_index_at_589_nm_by_polarisation": {"along a": 2.19, "along b": 2.18, "along c": 2.17}, "birefringence_at_long_wavelengths": 0.011, "birefringence_at_589_nm": 0.011, "abbe_number": 39, "onset_of_direct_absorption_at_1_per_μm_eV": 4.94, "onset_above_band_gap_eV": 0.1, "onset_of_direct_absorption_at_10_per_μm_eV": 5.24, "direct_absorption_at_589_nm_per_μm": 0, "efficiency_of_an_ideal_solar_cell_0.5_μm_thick_by_direct_absorption_percent": 0.0}, "ground_state": {"method": "r²SCAN", "program": "dft", "energy_above_hull_meV_per_atom": 14, "magnetic_order": "antiferromagnetic", "kind_of_order_is_decided_in_this_method": false}, "notes_on_the_results": {"notes": ["Every transition is moved up by 1.48 eV, which makes the least direct gap 4.85 eV, as in HSE06. That is also its band gap.", "The transition across r²SCAN's least direct gap, at Γ, is weak: its Kane energy 2|p|²/m is 0.01 eV, as a mean over polarisations (0.00 along a, 0.00 along b and 0.03 along c). That is summed over the 2 transitions within about 0.03 eV of the lowest. The first transition at that point whose mean Kane energy is 1 eV or more lies 1.50 eV higher.", "The polarisations' onsets lie close together: their spread, from where one reaches 1 per μm to where all do, is 0.06 eV.", "Up to 12 eV, the mean ε₂, smoothed by 0.1 eV, has a peak of 5.8 at 9.4 eV.", "The remaining notes are on the crystal's structure and ground state.", "The magnetic order is undecided, since the lowest states are too close to rank with confidence.", "The gap depends on the order: in r²SCAN and on the same k-points, another state, with a net moment of 3.5 μB per formula unit, has a gap that is 0.13 eV narrower."]}, "run_times": {"this_property": ["HSE06 single point with band energies (36 atoms, 18 k-points, bands at 7 k-points, spin-polarised): 5.8 min on 16 vCPUs (AMD EPYC).", "r²SCAN single point with independent-particle optics, 2 runs (36 atoms, 96 k-points, spin-polarised): 69 s (1 k-point for the optics, 101 empty bands) and 30 min (144 empty bands, k·p interpolation between the k-points) on 16 vCPUs.", "Together these used 9.8 vCPU-hours."]}}